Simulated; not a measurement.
{"formula": "Ce8C3O4N", "space_group": "R-3m", "property": "magnetic ground state among collinear orders", "method": {"name": "r²SCAN", "program": "dft", "known_error": "On compounds of Ce, Yb and the actinides in our tests, it told rightly whether a magnet has a net moment or is an antiferromagnet in 29 of 41, and gave moments to 30 of 43 that have no magnetic order. Its competing phases and elements may have used any of our builds. Put on one zero, their energies agreed within 0.13 meV per atom in nine of ten, but about one magnetic run in fifty ended in another state."}, "notes": ["The moments are spins alone, and a site's is that within a sphere whose radius is about 0.4 of its atom's shortest bond.", "A label such as Ce1 counts that element's sites, in the structure's order.", "r²SCAN leaves the 4f electron of trivalent Ce at the Fermi level, which can make an insulator a metal. A partly filled 4f shell has several states in r²SCAN, and a calculation can end in one that is up to 0.1 eV per atom above the lowest.", "r²SCAN can give a metal moments that are too large, or that the real one lacks, and can choose the wrong order.", "The moment on Ce is the spin alone, without the orbital moment, which opposes the spin and is usually larger."], "caution": "Some of these results are doubtful; see the notes after them.", "structure": {"cell": {"a": 7.27, "c": 17.597}, "sites": [["Ce", "6c", 0, 0, 0.2497], ["Ce", "18h", 0.1661, 0.8339, 0.5825], ["C", "9d", 0.5, 0, 0.5], ["O", "3a", 0, 0, 0], ["O", "9e", 0.5, 0, 0], ["N", "3b", 0, 0, 0.5]], "relaxed_in": "r²SCAN", "starting_structure": "a calculated one from the Alexandria database"}, "values": {"magnetic_order": "antiferromagnetic", "kind_of_order_is_decided_in_this_method": false, "net_moment_μB_per_formula_unit": 0.0, "site_moments_μB": {"Ce1": [0.58, -0.58], "Ce2": [0.66, -0.66], "C": [0.05, -0.05], "N": [0.04, -0.04]}, "list_of_orders": [{"order": "the ground state's order (spins opposed in 1/3 of the Ce2–Ce2 pairs at 3.58 Å, 1/3 of the Ce1–Ce2 pairs at 3.59 Å, 1/3 at 3.63 Å, 1/3 of the Ce2–Ce2 pairs at 5.09 Å, 1/3 of the Ce1–Ce1 pairs at 5.12 Å and 1/3 of the Ce2–Ce2 pairs at 5.13 Å)", "energy_meV_per_magnetic_atom": -0.1}, {"order": "parallel spins", "energy_meV_per_magnetic_atom": 0}, {"order": "spins opposed in none of the Ce2–Ce2 pairs at 3.58 Å, none of the Ce1–Ce2 pairs at 3.59 Å, 1/3 at 3.63 Å, none of the Ce2–Ce2 pairs at 5.09 Å, half of the Ce1–Ce1 pairs at 5.12 Å and all of the Ce2–Ce2 pairs at 5.13 Å", "energy_meV_per_magnetic_atom": 0.8}, {"order": "spins opposed in 1/3 of the Ce2–Ce2 pairs at 3.58 Å, 2/3 of the Ce1–Ce2 pairs at 3.59 Å, 4/9 at 3.63 Å, all of the Ce2–Ce2 pairs at 5.09 Å, all of the Ce1–Ce1 pairs at 5.12 Å and all of the Ce2–Ce2 pairs at 5.13 Å", "energy_meV_per_magnetic_atom": 11.4}]}, "ground_state": {"method": "r²SCAN", "program": "dft", "energy_above_hull_meV_per_atom": 1}, "notes_on_the_results": {"notes": ["By their coarse meshes of k-points, the list's energies can be several meV off.", "The magnetic order is undecided, since the lowest states are too close to rank with confidence. One of them has a net moment of 6.1 μB per formula unit, and the values are for another. Spins are opposed in 1/3 of the Ce2–Ce2 pairs at 3.58 Å and in 1/3 of the Ce1–Ce2 pairs at 3.59 Å. The spins form (012) layers 2.6 Å apart, two up and two down. The pairs that O or N bridges at over 140° are Ce–N–Ce at 5.09 Å (180°), 1/3 opposed; and Ce–O–Ce at 5.13 Å (180°) and 5.15 Å (180°), 1/3 opposed.", "This is the lowest state found from 33 collinear starts. The list's distances and energies, per Ce, are from rougher runs with fewer k-points, on the structure relaxed from parallel spins. With the two compared states relaxed and with the full k-points, this state lies 0.9 meV per Ce below parallel spins. The list leaves out further states, from +2.2 up."]}}